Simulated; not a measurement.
{"formula": "Ce15B8N25", "space_group": "R-3c", "property": "a calculation that gave no result", "of": "relaxed structure and ground state", "method": {"name": "r²SCAN", "program": "VASP 6.6.1", "in_general": "The crystal is relaxed with density functional theory in VASP, a plane-wave PAW code, using r²SCAN, a meta-GGA functional, with spin. DFT starts from a learned potential's guess (PET-MAD or PET-OMat) where that lies near the starting structure, and from the starting structure too where the guess goes far. A few collinear magnetic orders are tried wherever a moment survives, and the relaxation keeps the starting symmetry unless such an order lowers it. All this is at 0 K, for perfectly ordered crystals, without zero-point energy, spin–orbit coupling, a Hubbard U or long-range dispersion forces. VASP gives the energies, forces and stresses, and our own optimiser moves the atoms and the cell, with the stress corrected for the finite cutoff."}, "notes": ["Its times may leave out other runs that it had begun."], "structure": {"relaxed_in": null, "starting_structure": "a measured one from the Crystallography Open Database", "before_relaxation": {"space_group": "R-3c", "cell": {"a": 14.5, "c": 21.155}, "sites": [["Ce", "18e", 0.1494, 0, 0.25], ["Ce", "36f", 0.0018, 0.2597, 0.8373], ["Ce", "36f", 0.0161, 0.158, 0.0719], ["B", "12c", 0, 0, 0.165], ["B", "36f", 0.029, 0.469, 0.626], ["N", "6b", 0, 0, 0], ["N", "36f", 0.003, 0.207, 0.957], ["N", "36f", 0.0077, 0.4833, 0.4203], ["N", "36f", 0.0147, 0.1063, 0.8333], ["N", "36f", 0.044, 0.453, 0.821]]}}, "notes_on_the_results": {"notes": ["It was stopped before it finished."]}, "run_times": {"this_calculation": ["The learned potential PET-MAD, first guess at the structure, which DFT may not use (96 atoms): 20 s on 4 vCPUs (AMD EPYC).", "VASP, r²SCAN single point, unfinished (96 atoms, 4 k-points, spin-polarised, light settings): 6.0 h on 16 vCPUs (Intel Xeon).", "Together these used 96 vCPU-hours."]}}